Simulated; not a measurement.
{"formula": "PuZrF7", "space_group": "P2_1", "property": "magnetic ground state among collinear orders", "method": {"name": "r²SCAN+U (U = 1 eV on Pu)", "program": "dft", "known_error": "Our tests don't give its error for the magnetic order of a compound of Np or Pu, and it can choose the wrong order, or give one to a crystal that really has none."}, "notes": ["The moments are spins alone, and a site's is that within a sphere whose radius is about 0.4 of its atom's shortest bond.", "The values with spin–orbit coupling rest on a further run, with no atom moved and the spins started along c. All the others leave it out. A small change in an actinide's spin doesn't show that the coupling matters little.", "The moments on plutonium are the spins alone, without the orbital moment, which opposes the spin and is usually as large or larger. The real moments on plutonium, and their order, may be quite different, or they may vanish. With five 5f electrons plutonium's real moment is about 1 μB at most, and with six it is zero, so a larger spin here doesn't mean a larger real moment.", "With spin–orbit coupling a gap in r²SCAN+U is usually too narrow, so it needn't be nearer the real one than the gap without."], "caution": "Some of these results are doubtful; see the notes after them.", "structure": {"cell": {"a": 6.252, "b": 5.853, "c": 8.501, "beta": 102.01}, "sites": [["Pu", "2a", 0.1644, 0, 0.1826], ["Zr", "2a", 0.3039, 0.0101, 0.719], ["F", "2a", 0.0662, 0.6826, 0.0218], ["F", "2a", 0.0531, 0.793, 0.7102], ["F", "2a", 0.1057, 0.2826, 0.7181], ["F", "2a", 0.2523, 1.0044, 0.4791], ["F", "2a", 0.3559, 0.0174, 0.9623], ["F", "2a", 0.451, 0.7368, 0.2789], ["F", "2a", 0.4689, 0.2596, 0.2587]], "relaxed_in": "r²SCAN+U (U = 1 eV on Pu)", "starting_structure": "a guess, made by putting other elements into another crystal's structure, and relaxing or resizing it with learned potentials"}, "values": {"magnetic_order": "ferromagnetic", "kind_of_order_is_decided_in_this_method": false, "net_moment_μB_per_formula_unit": 5.0, "magnetisation_T": 0.38, "site_moments_μB": {"Pu": 4.39}, "with_spin_orbit": {"sizes_of_spin_moments_μB": {"Pu": 4.24}, "net_spin_moment_μB_per_formula_unit": 4.86}, "without_it_on_the_same_k_points": {"sizes_of_spin_moments_μB": {"Pu": 4.39}, "net_spin_moment_μB_per_formula_unit": 5.0}}, "ground_state": {"method": "r²SCAN+U", "program": "dft", "energy_above_hull_meV_per_atom": 48}, "notes_on_the_results": {"notes": ["The lowest orders that were compared lie within 1 meV per magnetic atom of each other, so in this method the crystal would order only below about 10 K, if at all, unless other pairs of spins couple more strongly.", "The magnetic order is undecided, since the lowest states are too close to rank with confidence. One of them has opposed spins and no net moment, and the values are for another. The pairs that F bridges at over 140° are Pu–F–Pu at 4.45 Å (151°).", "This is the lowest state found from ten collinear starts. With the full k-points, and relaxed only where that promised a gain, the best other state, in which the share of Pu–Pu pairs that are opposed is none at 4.45 Å, none at 6.25 Å and all at 6.77 Å, lies within 0.1 meV per Pu of it.", "The electrons with a U may settle in several states, and this is the lowest that a search found in this cell."]}}